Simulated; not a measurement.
{"formula": "Bi2Te3", "space_group": "R-3m", "property": "a dopant's or impurity's charge states, levels and formation energy", "of": {"defect": "Ta on Bi's site"}, "series": ["Guests on Bi's site in Bi2Te3 (R-3m)", "Ta on Bi's site in different crystals"], "results": {"r²SCAN+rVV10": {"method": {"name": "r²SCAN+rVV10 supercell at one k-point, searched from several starting structures in PBEsol, corrected for its size, and set against HSE06's band edges, with the energies of the states that are stable or nearly so from a larger supercell of 95 atoms at four k-points", "program": "VASP 6.6.1 for the supercells and the alignment of the band edges, and our DFT code for the host's permittivities, gap in HSE06 and competing phases, with our own scripts for the search, the relaxations and the size correction", "known_error": "As it's run here, against 33 measured levels of 4d and 5d metals on a site (21 in Si or Ge), this method was 0.18 eV off on average, or 14% of the gap (35% at worst), and mostly too high, where guessing mid-gap is 26% off. Any that it didn't find in the gap (5) count as at its edge. That passed our mark. For impurities of all sorts it missed our pass mark in Ge, since it lacked over a fifth of the levels and it often mistook the change from one guest to another: 29 levels were 24% of the gap off on average, and mostly too high. The tests of the method as it's run here weren't blind: the calculation, and our rules for which values count, were refined after results on those cases had been seen, though nothing was fitted to them. Formation energies were checked only for 8 interstitial 3d metals in Si, and were 0.43 eV (16%) from measured ones on average, and mostly too low.", "formation_energies": "They are VASP's, all lowered by 0.01 eV, which is our DFT code's difference from it on single points at a charge of +2, each with its own elements. That is because VASP's PAW files here are lighter."}, "values": {"host_band_gap_in_HSE06_eV": 0.84, "stable_charges": [2, 1, 0], "further_charges_may_be_stable": true, "transition_levels": [{"charges": "+2/+1", "above_valence_band_eV": 0.59, "below_conduction_band_eV": 0.25}, {"charges": "+1/0", "above_valence_band_eV": 0.76, "below_conduction_band_eV": 0.09}], "formation_energy_with_fermi_level_at_valence_band_top_eV": {"+2": 0.05, "+1": 0.64, "0": 1.4, "-1": 2.4}, "formation_energy_with_fermi_level_in_mid_gap_eV": 0.89, "growth_for_these_energies": {"favours_the_defect": "most", "chemical_potentials_from_elements_at_0_K_eV": {"Ta": -0.38, "Bi": 0.0}, "in_equilibrium_with": ["solid Bi₈Te₇ from the Materials Project", "solid TaTe₂ from the Materials Project"]}, "unpaired_electrons": {"+2": 0, "+1": 1, "0": 2}, "capture_of_a_carrier": {"check_of_the_relaxation_energy": {"method": "r²SCAN+rVV10 in VASP, on its own structures, corrected for each cell's size", "in_the_first_supercell_at_one_k_point_eV": 0.12, "in_95_atoms_with_four_k_points_eV": 0.1}, "charge_before": 1, "captures": "hole", "zero_phonon_line_eV": 0.59, "relaxation_energy_eV": 0.12, "mean_phonon_energy_meV": null, "huang_rhys_factor": null, "classical_barrier_to_nonradiative_capture_eV": null, "emission_peak_if_radiative_eV": 0.48, "emission_width_at_300_K_eV": 0.19}}, "bader_charges": {"method": "Bader's partition of r²SCAN+rVV10's density in our DFT code, on VASP's structures and spins, in units of e. They are usually much smaller than formal charges.", "by_the_cell's_charge": {"+2": {"guest": 1.57, "atom_that_it_replaces": 0.74, "nearest_neighbours": [{"element": "Te", "count": 6, "mean_charge": -0.59, "in_the_perfect_crystal": -0.54}]}, "+1": {"guest": 1.45, "atom_that_it_replaces": 0.74, "nearest_neighbours": [{"element": "Te", "count": 6, "mean_charge": -0.61, "in_the_perfect_crystal": -0.54}]}, "0": {"guest": 1.3, "atom_that_it_replaces": 0.74, "nearest_neighbours": [{"element": "Te", "count": 6, "mean_charge": -0.63, "in_the_perfect_crystal": -0.54}]}}}, "second_code": {"method": "Our DFT code repeated the stable states in r²SCAN+rVV10 as single points on VASP's structures and spins, with its own PAW files and its own energies of the elements. It then searched each for a lower electronic state, with the spin free and the atoms held. The structures, the band edges, any change in a larger supercell and any hydrogen-like estimate are taken from the first calculation, so those aren't checked.", "levels_above_valence_band": {"(+2/+1)": {"VASP_eV": 0.59, "dft_eV": 0.59, "difference_as_percent_of_the_gap": -0.6}, "(+1/0)": {"VASP_eV": 0.76, "dft_eV": 0.76, "difference_as_percent_of_the_gap": -0.1}}, "formation_energy_from_the_elements_in_mid_gap": {"VASP_eV": 0.52, "dft_eV": 0.51, "difference_as_percent": -1.7}, "search_by_charge": {"+2": "It found no state more than 0.05 eV lower.", "+1": "It found no state more than 0.05 eV lower.", "0": "It found no state more than 0.05 eV lower."}}, "g0w0": {"method": "Our DFT code ran G₀W₀ from r²SCAN, without spin–orbit coupling, on the host's own cell, with a k-mesh of 7×7×3, and on the defect's closed shells, with the supercell's 50 sites and one k-point. A closed shell's quasiparticle gives the level with the atoms held, and our own code corrects that for the cell's size, taking its charge as a point. VASP's energy of the relaxation that follows is added where an electron leaves, and subtracted where one arrives. A level that takes several electrons at once is the mean of its steps. These levels weren't converged in the cell's size or checked against measurements, and a d or f level can depend strongly on the functional from which G₀W₀ starts.", "host's_gap_eV": 0.81, "levels": {"(+2/+1)": {"r²SCAN+rVV10's_level_as_percent_of_HSE06's_gap": 70, "G₀W₀'s_level_above_its_valence_band_eV": 0.7, "as_percent_of_its_gap": 86, "steps": [{"from_charge": 2, "to_charge": 1, "G₀W₀'s_level_with_the_atoms_held_eV": 0.75, "r²SCAN+rVV10's_relaxation_energy_eV": 0.1, "change_in_a_larger_supercell_eV": 0.05}]}}}}, "HSE06": {"method": {"name": "HSE06 supercell at one k-point, with the atoms relaxed from where r²SCAN+rVV10 left them after a search in PBEsol, and corrected for its size, with r²SCAN+rVV10's changes of energy in a larger supercell of 95 atoms at four k-points", "program": "Our DFT code, after the semilocal runs in VASP 6.6.1, with our own scripts for the search, the relaxations and the size correction", "known_error": "As it's run here, against 33 measured levels of 4d and 5d metals on a site (21 in Si or Ge), this method was 0.12 eV off on average, or 10% of the gap (32% at worst), and mostly too high, where guessing mid-gap is 26% off. Any that it didn't find in the gap (6) count as at its edge. That passed our mark. For impurities of all sorts it missed our pass mark in Ge, since it lacked over a fifth of the levels and it often mistook the change from one guest to another: 30 levels were 24% of the gap off on average, and mostly too high. The tests of the method as it's run here weren't blind: the calculation, and our rules for which values count, were refined after results on those cases had been seen, though nothing was fitted to them."}, "values": {"host_band_gap_eV": 0.86, "stable_charges": [2, 1, 0], "transition_levels": [{"charges": "+2/+1", "above_valence_band_eV": 0.54, "below_conduction_band_eV": 0.32}, {"charges": "+1/0", "above_valence_band_eV": 0.75, "below_conduction_band_eV": 0.12}], "capture_of_a_carrier": {"check_of_the_relaxation_energy": {"method": "r²SCAN+rVV10 in VASP, on its own structures, corrected for each cell's size", "in_the_first_supercell_at_one_k_point_eV": 0.12, "in_95_atoms_with_four_k_points_eV": 0.1}, "charge_before": 1, "captures": "hole", "zero_phonon_line_eV": 0.54, "relaxation_energy_eV": 0.12, "mean_phonon_energy_meV": null, "huang_rhys_factor": null, "classical_barrier_to_nonradiative_capture_eV": null, "emission_peak_if_radiative_eV": 0.42, "emission_width_at_300_K_eV": 0.19}}}, "DD-RSH-CAM": {"method": {"name": "DD-RSH-CAM supercell at one k-point, with the atoms relaxed from where r²SCAN+rVV10 left them after a search in PBEsol, and corrected for its size, with r²SCAN+rVV10's changes of energy in a larger supercell of 95 atoms at four k-points", "program": "Our DFT code, after the semilocal runs in VASP 6.6.1, with our own scripts for the search, the relaxations and the size correction", "known_error": "As it's run here, against 31 measured levels of 4d and 5d metals on a site (21 in Si or Ge), this method was 0.17 eV off on average, or 13% of the gap (32% at worst), and mostly too high, where guessing mid-gap is 25% off. Any that it didn't find in the gap (6) count as at its edge. That passed our mark. It gave no value for 2 more. For impurities of all sorts it missed our pass mark in Ge, since it lacked over a fifth of the levels and it often mistook the change from one guest to another: 30 levels were 23% of the gap off on average, and mostly too high. The tests of the method as it's run here weren't blind: the calculation, and our rules for which values count, were refined after results on those cases had been seen, though nothing was fitted to them."}, "values": {"host_band_gap_eV": 0.7, "stable_charges": [2, 1, 0], "transition_levels": [{"charges": "+2/+1", "above_valence_band_eV": 0.41, "below_conduction_band_eV": 0.28}, {"charges": "+1/0", "above_valence_band_eV": 0.59, "below_conduction_band_eV": 0.11}], "capture_of_a_carrier": {"check_of_the_relaxation_energy": {"method": "r²SCAN+rVV10 in VASP, on its own structures, corrected for each cell's size", "in_the_first_supercell_at_one_k_point_eV": 0.12, "in_95_atoms_with_four_k_points_eV": 0.1}, "charge_before": 1, "captures": "hole", "zero_phonon_line_eV": 0.41, "relaxation_energy_eV": 0.11, "mean_phonon_energy_meV": null, "huang_rhys_factor": null, "classical_barrier_to_nonradiative_capture_eV": null, "emission_peak_if_radiative_eV": 0.3, "emission_width_at_300_K_eV": 0.18}}}}, "agreement": "The functionals r²SCAN+rVV10, HSE06 and DD-RSH-CAM agree that this defect can turn positive (a donor level), and that it is stable at a charge of +2, +1 and 0. A level counts here however deep it is, and needn't dope the crystal. Further charges may be stable in r²SCAN+rVV10. Of the levels that can be compared, (+2/+1) differs most: r²SCAN+rVV10, HSE06 and DD-RSH-CAM put it 70%, 63% and 59% of the way up their gaps, and differ by 11% of the gap. These results aren't independent: the hybrids start from r²SCAN+rVV10's structures and spins, or from each other's, and try no other charge, and r²SCAN+rVV10 takes HSE06's band edges.", "formation_energy_from_the_elements_in_mid_gap": {"about": "The guest comes from its element at 0 K, and any atom that it replaces returns to its own, so no compound limits their chemical potentials. The Fermi level is in the middle of HSE06's gap, and each method has its own lowest charge there. The elements have r²SCAN's structures and magnetic orders in each method, but for weak moments and moves worth under 0.05 eV, and any change that r²SCAN found in a larger supercell is added in each. Unless it's noted otherwise, the r²SCAN and rev-vdW-DF2 values are VASP's, shifted by our DFT code's difference from it on single points in r²SCAN. The HSE06 value comes from the same code and supercells as its levels, with no dispersion forces. The rev-vdW-DF2 value comes from single points in VASP on r²SCAN's structures and spins, at each charge within 0.5 eV of the lowest in r²SCAN. HSE06's and rev-vdW-DF2's formation energies haven't been checked against measurements. HSE06's value rests on elemental Ta, and a hybrid is poorly suited to a metal with partly filled d bands.", "r²SCAN+rVV10": {"program": "VASP, shifted towards our DFT code", "charge": 2, "energy_eV": 0.51}, "HSE06": {"program": "our DFT code", "charge": 2, "energy_eV": 0.29, "by_charge_with_fermi_level_at_valence_band_top_eV": {"+2": -0.58, "+1": -0.03, "0": 0.71}}, "rev-vdW-DF2": {"program": "VASP, shifted towards our DFT code", "charge": 2, "energy_eV": 0.78}, "agreement": {"on_the_sign": "they agree", "spread_eV": 0.49, "spread_as_percent_of_the_mean_size": 93}}, "explaining_quantities": {"about": "These are for the first supercell, and the charges that came out stable, except those whose energy is only an estimate. Each functional relaxes from the last one's structure, and stops once it's predicted to gain under 8 meV more (16 in r²SCAN, after its first step), so distances may be a few hundredths of an Å off its own minimum, or still the last one's. One k-point can split bonds that should be equal, by as much as 6% for a soft centre in a narrow gap, and so a splitting of that size doesn't show a real distortion. A guest's move off its site may be false too. Orbitals are Kohn–Sham ones at the supercell's one k-point, which misses the band edges, and count from that functional's own valence-band top with no correction for the cell's charge, so they aren't transition levels. The nearest atoms needn't all be bonded.", "host_band_edges_on_r²SCAN+rVV10's_structure_with_the_mean_potentials_aligned": {"r²SCAN+rVV10": {"valence_band_top_eV": 0.0, "conduction_band_bottom_eV": 0.66}, "HSE06": {"valence_band_top_eV": -0.18, "conduction_band_bottom_eV": 0.66}}, "host_static_permittivity_in_r²SCAN_principal_values": [23.5, 102.9, 102.9], "r²SCAN+rVV10": {"moments_and_shares": "within VASP's atomic spheres", "nearest_atoms_of_the_replaced_atom_Å": {"Te": [3.05, 3.08, 3.11, 3.25, 3.27, 3.28]}, "by_charge": {"+2": {"nearest_atoms_Å": {"Te": [2.76, 2.77, 2.82, 2.88, 2.94, 2.95]}, "guest_off_its_site_Å": 0.14, "largest_move_of_a_host_atom_Å": 0.44, "the_cell's_moment_μB": 0, "highest_filled_orbital": {"eV": -0.33, "percent_on_the_guest": 3}, "lowest_empty_orbital": {"eV": 0.61, "percent_on_the_guest": 57}}, "+1": {"nearest_atoms_Å": {"Te": [2.81, 2.83, 2.85, 2.89, 2.93, 2.95]}, "guest_off_its_site_Å": 0.19, "largest_move_of_a_host_atom_Å": 0.4, "the_cell's_moment_μB": 1, "moment_on_the_guest_μB": 0.67, "highest_filled_orbital": {"eV": 0.26, "percent_on_the_guest": 58}, "lowest_empty_orbital": {"eV": 0.7, "percent_on_the_guest": 55}}, "0": {"nearest_atoms_Å": {"Te": [2.83, 2.85, 2.86, 2.92, 2.94, 2.96]}, "guest_off_its_site_Å": 0.19, "largest_move_of_a_host_atom_Å": 0.39, "the_cell's_moment_μB": 2, "moment_on_the_guest_μB": 1.16, "highest_filled_orbital": {"eV": 0.47, "percent_on_the_guest": 56}, "lowest_empty_orbital": {"eV": 0.9, "percent_on_the_guest": 49}}}}, "HSE06": {"moments_and_shares": "Hirshfeld's and Voronoi's, in our DFT code", "nearest_atoms_of_the_replaced_atom_Å": {"Te": [3.05, 3.07, 3.09, 3.25, 3.27, 3.27]}, "by_charge": {"+2": {"nearest_atoms_Å": {"Te": [2.73, 2.73, 2.8, 2.84, 2.9, 2.9]}, "guest_off_its_site_Å": 0.18, "largest_move_of_a_host_atom_Å": 0.48, "the_cell's_moment_μB": 0, "highest_filled_orbital": {"eV": -0.3, "percent_on_the_guest": 2}, "lowest_empty_orbital": {"eV": 0.97, "percent_on_the_guest": 39}}, "+1": {"nearest_atoms_Å": {"Te": [2.8, 2.81, 2.82, 2.86, 2.9, 2.91]}, "guest_off_its_site_Å": 0.23, "largest_move_of_a_host_atom_Å": 0.44, "the_cell's_moment_μB": 1, "moment_on_the_guest_μB": 0.78, "highest_filled_orbital": {"eV": 0.18, "percent_on_the_guest": 43}, "lowest_empty_orbital": {"eV": 1.06, "percent_on_the_guest": 39}}, "0": {"nearest_atoms_Å": {"Te": [2.83, 2.84, 2.86, 2.9, 2.92, 2.93]}, "guest_off_its_site_Å": 0.24, "largest_move_of_a_host_atom_Å": 0.42, "the_cell's_moment_μB": 2, "moment_on_the_guest_μB": 1.43, "highest_filled_orbital": {"eV": 0.44, "percent_on_the_guest": 44}, "lowest_empty_orbital": {"eV": 1.28, "percent_on_the_guest": 32}}}}, "DD-RSH-CAM": {"moments_and_shares": "Hirshfeld's and Voronoi's, in our DFT code", "nearest_atoms_of_the_replaced_atom_Å": {"Te": [3.05, 3.08, 3.11, 3.25, 3.27, 3.28]}, "by_charge": {"+2": {"nearest_atoms_Å": {"Te": [2.75, 2.76, 2.81, 2.85, 2.91, 2.92]}, "guest_off_its_site_Å": 0.17, "largest_move_of_a_host_atom_Å": 0.48, "the_cell's_moment_μB": 0, "highest_filled_orbital": {"eV": -0.34, "percent_on_the_guest": 3}, "lowest_empty_orbital": {"eV": 0.77, "percent_on_the_guest": 41}}, "+1": {"nearest_atoms_Å": {"Te": [2.8, 2.81, 2.83, 2.87, 2.9, 2.91]}, "guest_off_its_site_Å": 0.23, "largest_move_of_a_host_atom_Å": 0.45, "the_cell's_moment_μB": 1, "moment_on_the_guest_μB": 0.79, "highest_filled_orbital": {"eV": 0.1, "percent_on_the_guest": 43}, "lowest_empty_orbital": {"eV": 0.85, "percent_on_the_guest": 40}}, "0": {"nearest_atoms_Å": {"Te": [2.84, 2.84, 2.86, 2.91, 2.92, 2.94]}, "guest_off_its_site_Å": 0.23, "largest_move_of_a_host_atom_Å": 0.43, "the_cell's_moment_μB": 2, "moment_on_the_guest_μB": 1.42, "highest_filled_orbital": {"eV": 0.33, "percent_on_the_guest": 44}, "lowest_empty_orbital": {"eV": 1.05, "percent_on_the_guest": 35}}}}}, "structure": {"host": {"relaxed_in": "r²SCAN+rVV10", "relaxed_by": "our DFT code", "cell": {"a": 4.395, "c": 31.38}, "sites": [["Bi", "6c", 0, 0, 0.3984], ["Te", "3a", 0, 0, 0], ["Te", "6c", 0, 0, 0.2137]], "starting_structure": "a measured one from the Crystallography Open Database"}, "defect_in_r²SCAN+rVV10": {"supercell_vectors_Å": [[-10.987, 3.806, 0.0], [-2.197, 6.344, -10.46], [-2.197, -8.881, -10.46]], "the_16_nearest_atoms_from_the_guest_by_charge_Å": {"+2": [["Te", 1.93, -1.14, 1.62], ["Te", -1.99, -1.14, 1.55], ["Te", -0.04, 2.26, 1.69], ["Te", 1.97, 1.2, -1.72], ["Te", -2.01, 1.16, -1.81], ["Te", -0.02, -2.32, -1.82], ["Bi", 4.38, 0.06, 0.12], ["Bi", 2.19, 3.82, 0.18], ["Bi", -2.24, 3.8, 0.13], ["Bi", 2.16, -3.87, 0.06], ["Bi", -4.44, 0.06, 0.05], ["Bi", -2.19, -3.88, 0.06], ["Bi", -0.03, 2.59, -3.97], ["Bi", 2.17, -1.26, -4.04], ["Bi", -2.2, -1.25, -4.05], ["Te", 0.01, -2.48, 4.75]], "+1": [["Te", 1.95, -1.16, 1.66], ["Te", -1.99, -1.16, 1.65], ["Te", -0.03, 2.25, 1.75], ["Te", 2.01, 1.2, -1.69], ["Te", -2.02, 1.15, -1.78], ["Te", -0.01, -2.34, -1.79], ["Bi", 2.2, 3.79, 0.23], ["Bi", 4.38, 0.01, 0.2], ["Bi", -2.24, 3.77, 0.17], ["Bi", -4.39, 0.02, 0.15], ["Bi", -2.17, -3.84, 0.13], ["Bi", 2.19, -3.84, 0.12], ["Bi", -0.01, 2.57, -3.92], ["Bi", 2.21, -1.27, -3.98], ["Bi", -2.19, -1.25, -4.0], ["Te", 0.02, -2.47, 4.79]], "0": [["Te", 1.96, -1.15, 1.69], ["Te", -1.99, -1.18, 1.66], ["Te", -0.03, 2.25, 1.76], ["Te", 2.04, 1.21, -1.7], ["Te", -2.03, 1.18, -1.78], ["Te", -0.02, -2.36, -1.78], ["Bi", 2.17, 3.79, 0.22], ["Bi", 4.37, 0.01, 0.21], ["Bi", -4.38, 0.02, 0.16], ["Bi", -2.22, 3.78, 0.2], ["Bi", 2.2, -3.8, 0.16], ["Bi", -2.18, -3.83, 0.14], ["Bi", 2.2, -1.26, -3.95], ["Bi", 0.0, 2.57, -3.92], ["Bi", -2.18, -1.25, -3.96], ["Te", 0.02, -2.48, 4.79]]}}}, "notes": {"on all the methods": ["Charges from +2 to −4 were calculated, in a supercell of 50 atoms whose images lie 11.6 Å apart. There, at one mean-value k-point, away from Γ, VASP relaxed 66 defect structures with PBEsol, and then, with r²SCAN+rVV10, the best at each charge that the defect held. A relaxation stops, often at its first step in the second functional, once it is predicted to gain under 4 meV more in the first or 8 meV in the second (16 after its first step), and that gain is counted. One that runs out of steps may have up to 50 meV left. The size correction (after Kumagai and Oba) uses a static permittivity of 23 to 103 by axis. Of the structures in PBEsol, 16 began from random distortions, at charges of +2, +1, 0 and −1. Where PBEsol left other forms near the best there, the lowest few were relaxed in r²SCAN+rVV10 too. Last, three in PBEsol began from the best structure of a nearby charge. That stage found no clearly lower state that is counted.", "Only the nearest neighbours are listed, so longer bonds may be left out.", "Every value leaves out spin–orbit coupling, which in r²SCAN+rVV10 narrows the host's gap by 0.60 eV (88%). It is strong in the 5d shell of Ta, so any level or spin that involves that shell is less sure.", "The host was relaxed with its symmetry kept. On a coarser k-mesh that both codes took, VASP's gap with the supercell's PAW files differs from our DFT code's in HSE06 by −0.060 eV (−7.1%), and in DD-RSH-CAM by −0.023 eV (−3.4%). The conduction-band bottom is set by our DFT code's gap, so depths below it from VASP's cells would change by as much against VASP's own.", "DD-RSH-CAM's share of exact exchange comes from the electronic permittivity in r²SCAN, and wasn't made self-consistent. Fitted to the screening in the random-phase approximation on r²SCAN's bands, its inverse range is 1.16 Å⁻¹.", "Spin–orbit coupling closes the host's gap in r²SCAN, or nearly does, and may invert its bands, so that gap's change may understate how far the edges move.", "The search can still miss a lower structure. In 91 settled defects of a random sample, twelve further random starting structures at each charge that they held lowered the least energy at some Fermi level by over 0.1 eV in 11, in r²SCAN's first supercell. The median of those falls was 0.4 eV (17% of the gap), and the largest 1.9 eV. Counting unstable charges too, 27 of 424 states fell by over 0.1 eV. This record's values include no such further random structures.", "To scale any error here, 0.1 eV is 12% of this crystal's gap in HSE06. The tests and other runs of ours that the methods' notes cite mostly used earlier builds of the programs."], "on r²SCAN+rVV10": ["Aligned by the mean electrostatic potential, HSE06's valence-band top lies 0.18 eV below r²SCAN+rVV10's, and its conduction-band bottom level with r²SCAN+rVV10's, whose gap is 0.66 eV with the supercell's settings. Unless it is said below, a deep level stays put while those edges move, so its depth changes by that edge's shift.", "With r²SCAN+rVV10, VASP also relaxed the states that are stable or nearly so in a larger supercell, of 95 atoms whose images lie 15.2 Å apart, and corrected them likewise. That changed their energies by −0.38 eV at +2, −0.34 eV at +1, −0.29 eV at +1 with the electron trapped, −0.31 eV at 0 and −0.30 eV at −1. In that cell they and the perfect crystal were last relaxed with four k-points in place of one, which by itself changed their energies by up to 0.32 eV, except that a state with a trapped or a widely spread carrier kept one, and takes that change from a state without it. The results include those changes, while the structures and the relaxation that follows a capture are the first cell's. Any other charge takes the change of the nearest one that was repeated without a trapped carrier. Counting from the valence-band top, the first cell alone gave (+2/+1) at 0.55 eV; (+1/0) at 0.73 eV. A still larger cell might move the formation energy by up to as much again, either way.", "No negative state was found to be stable in the gap (though the crossing (0/−1) lies only 0.16 eV inside the conduction band).", "At a charge of +2, it has 6 Te at 2.76 to 2.95 Å, where Bi had 6 Te at 3.06 to 3.26 Å. At a charge of +1, with one unpaired electron and 65% of the atoms' spin on one Ta, it has 6 Te at 2.81 to 2.95 Å, where Bi had 6 Te at 3.06 to 3.26 Å. At a charge of 0, with two unpaired electrons and 64% of the atoms' spin on one Ta, it has 6 Te at 2.83 to 2.96 Å, where Bi had 6 Te at 3.06 to 3.26 Å.", "At a charge of +1 the defect can capture a hole from the valence-band top, which frees 0.59 eV. The atoms then move, by 2.4 amu^½ Å in mass-weighted distance, and give 0.12 eV to phonons, so the emission peaks at 0.48 eV. Of that relaxation, 0.05 eV is the correction for the cell's size, mostly for the ions' polarisation beyond it. The motion and its forces are only those within the cell. They relax too little within the cell for the phonons' energy to be told from noise, but by a classical estimate the band is 0.19 eV wide at half its height at 300 K. As it came, that energy is 15 meV, for a Huang–Rhys factor of 8.2, which is only for information. The two states' parabolas cross 0.47 eV up, which is the classical barrier to capture without light. Any error in HSE06's gap passes into these energies. This isn't the light of a transition within Ta's own d or f shells, which wasn't calculated. With so little relaxation the barrier can't be told from noise either. In our tests of an earlier version of this method in GaN, emission peaks were 0.15 to 0.9 eV too low, or 4 to 26% of its gap.", "Where Ta has a partly filled d or f shell, its levels are less sure, since r²SCAN misplaces such a shell. At a charge of −2 a state with two unpaired electrons lay lowest in PBEsol, but had some of its charge in a band. So the one that was kept, with no unpaired electrons, may be an excited state, and that charge more stable than it seems.", "With the Fermi level at the valence-band top, the formation energy is 4.09 eV at a charge of −2, 5.00 eV at −3 and 6.11 eV at −4. By these runs those charges are never stable, and in a larger cell the defect may not keep them.", "The charge +1 is stable by only 0.08 eV, which is within this method's error, so it may not be stable at all.", "The chemical potentials rest on energies at 0 K in r²SCAN+rVV10, by our DFT code, of the elements, the host and any competing phases, each relaxed within its symmetry and searched for lower magnetic states in small cells. Those phases were picked from lists of known and predicted crystals by earlier calculations and learned potentials' estimates, so one may have been missed. Unmeasured cells that seem to be only the host with a little of the guest weren't counted.", "The potentials depend on a compound of which our lists have no measured structure. If it isn't really so stable, the defect would usually cost less."], "on HSE06": ["Our DFT code then relaxed the perfect cell and nine of the defect's structures in HSE06, on the same lattice but without dispersion forces. The perfect cell's atoms moved by up to 0.03 Å, which gained 0.03 eV, and the defect's structures were given the same moves beforehand. The valence-band top and the gap of 0.86 eV are HSE06's by our DFT code for the crystal's own cell, whose atoms were relaxed likewise, but on a k-mesh and with its symmetry kept. That widened the gap by 0.02 eV.", "At each structure's end our DFT code searched for a lower electronic state, with the net spin free. The atoms were held in that search, so it can miss a state that is lower only once they have moved. At a charge of −2 it found a state 0.34 eV lower, with a net moment of 2.0 μB, which isn't counted, since a carrier is in a band or a wide orbital there, which gains too much by exchange with itself in so small a cell.", "With r²SCAN+rVV10, VASP also relaxed the states that are stable or nearly so in a larger supercell, of 95 atoms whose images lie 15.2 Å apart, and corrected them likewise. That changed their energies by −0.38 eV at +2, −0.34 eV at +1, −0.31 eV at 0 and −0.30 eV at −1. In that cell they and the perfect crystal were last relaxed with four k-points in place of one, which by itself changed their energies by up to 0.32 eV, except that a state with a trapped or a widely spread carrier kept one, and takes that change from a state without it. HSE06 wasn't run in that cell, and its energies at those charges are given the same changes. Any other charge takes the change of the nearest one that was repeated without a trapped carrier. Where its own electron is spread and not trapped, that state takes the change of the one without it.", "As the Fermi level rises through the gap, the defect's charge goes from +2 to +1, then 0. (+2/+1) lies 0.54 eV above the valence-band top and 0.32 eV below the conduction-band bottom. (+1/0) lies 0.75 eV above the valence-band top and 0.12 eV below the conduction-band bottom. No negative state was found to be stable in the gap (though the crossing (0/−1) lies only 0.19 eV inside the conduction band).", "Counting from the valence-band top, the study from r²SCAN+rVV10's energies, in HSE06's gap of 0.84 eV on r²SCAN's structure, has (+2/+1) at 0.59 eV; (+1/0) at 0.76 eV.", "At a charge of +2, it has 6 Te at 2.73 to 2.90 Å, where Bi had 6 Te at 3.05 to 3.25 Å. At a charge of +1, with one unpaired electron and 73% of the atoms' spin on one Ta, it has 6 Te at 2.80 to 2.91 Å, where Bi had 6 Te at 3.05 to 3.25 Å. At a charge of 0, with two unpaired electrons and 70% of the atoms' spin on one Ta, it has 6 Te at 2.83 to 2.93 Å, where Bi had 6 Te at 3.05 to 3.25 Å.", "The defect's own relaxation in HSE06 gained 0.02 eV at +2, 0.02 eV at +1, 0.02 eV at 0, 0.02 eV at −1, 0.03 eV at −2, 0.05 eV at −3 and 0.03 eV at −4.", "At a charge of +1 the defect can capture a hole from the valence-band top, which frees 0.54 eV. The atoms then move, by 2.6 amu^½ Å in mass-weighted distance, and give 0.12 eV to phonons, so the emission peaks at 0.42 eV. Of that relaxation, 0.06 eV is the correction for the cell's size, mostly for the ions' polarisation beyond it. The motion and its forces are only those within the cell. They relax too little within the cell for the phonons' energy to be told from noise, but by a classical estimate the band is 0.19 eV wide at half its height at 300 K. As it came, that energy is 14 meV, for a Huang–Rhys factor of 8.7, which is only for information. The two states' parabolas cross 0.36 eV up, which is the classical barrier to capture without light. Any error in HSE06's gap passes into these energies. This isn't the light of a transition within Ta's own d or f shells, which wasn't calculated. With so little relaxation the barrier can't be told from noise either. This hybrid's light, as it's calculated here, wasn't checked against measurement.", "Where Ta has a partly filled d or f shell, its levels are less sure, since its starting structures and spins come from semilocal functionals, and a hybrid too can misplace such a shell.", "The charge +1 is stable by only 0.10 eV, which is within this method's error, so it may not be stable at all."], "on DD-RSH-CAM": ["Our DFT code then relaxed the perfect cell and nine of the defect's structures in DD-RSH-CAM, on the same lattice but without dispersion forces. The perfect cell's atoms hardly moved. The valence-band top and the gap of 0.70 eV are DD-RSH-CAM's by our DFT code for the crystal's own cell, whose atoms were relaxed likewise, but on a k-mesh and with its symmetry kept. That hardly changed the gap. DD-RSH-CAM's share of exact exchange falls from 100% at short range to 4% at long range, which is the inverse of the crystal's electronic permittivity, and is half way between at 0.4 Å.", "At each structure's end our DFT code searched for a lower electronic state, with the net spin free. The atoms were held in that search, so it can miss a state that is lower only once they have moved. At a charge of −2 it found a state 0.32 eV lower, with a net moment of 2.0 μB, which isn't counted, since a carrier is in a band or a wide orbital there, which gains too much by exchange with itself in so small a cell.", "With r²SCAN+rVV10, VASP also relaxed the states that are stable or nearly so in a larger supercell, of 95 atoms whose images lie 15.2 Å apart, and corrected them likewise. That changed their energies by −0.38 eV at +2, −0.34 eV at +1, −0.31 eV at 0 and −0.30 eV at −1. In that cell they and the perfect crystal were last relaxed with four k-points in place of one, which by itself changed their energies by up to 0.32 eV, except that a state with a trapped or a widely spread carrier kept one, and takes that change from a state without it. DD-RSH-CAM wasn't run in that cell, and its energies at those charges are given the same changes. Any other charge takes the change of the nearest one that was repeated without a trapped carrier. Where its own electron is spread and not trapped, that state takes the change of the one without it.", "As the Fermi level rises through the gap, the defect's charge goes from +2 to +1, then 0. (+2/+1) lies 0.41 eV above the valence-band top and 0.28 eV below the conduction-band bottom. (+1/0) lies 0.59 eV above the valence-band top and 0.11 eV below the conduction-band bottom. No negative state was found to be stable in the gap (though the crossing (0/−1) lies only 0.18 eV inside the conduction band).", "Counting from the valence-band top, the study from r²SCAN+rVV10's energies, in HSE06's gap of 0.8 eV, has (+2/+1) at 0.59 eV; (+1/0) at 0.76 eV. That puts (+2/+1) 0.25 eV and (+1/0) 0.09 eV below HSE06's conduction-band bottom.", "At a charge of +2, it has 6 Te at 2.75 to 2.92 Å, where Bi had 6 Te at 3.06 to 3.26 Å. At a charge of +1, with one unpaired electron and 73% of the atoms' spin on one Ta, it has 6 Te at 2.80 to 2.91 Å, where Bi had 6 Te at 3.06 to 3.26 Å. At a charge of 0, with two unpaired electrons and 70% of the atoms' spin on one Ta, it has 6 Te at 2.84 to 2.94 Å, where Bi had 6 Te at 3.06 to 3.26 Å.", "The defect's own relaxation in DD-RSH-CAM gained 0.02 eV at +2, 0.02 eV at +1, 0.02 eV at 0, 0.02 eV at −1, 0.03 eV at −2, 0.03 eV at −3 and 0.02 eV at −4.", "At a charge of +1 the defect can capture a hole from the valence-band top, which frees 0.41 eV. The atoms then move, by 2.6 amu^½ Å in mass-weighted distance, and give 0.11 eV to phonons, so the emission peaks at 0.30 eV. Of that relaxation, 0.06 eV is the correction for the cell's size, mostly for the ions' polarisation beyond it. The motion and its forces are only those within the cell. They relax too little within the cell for the phonons' energy to be told from noise, but by a classical estimate the band is 0.18 eV wide at half its height at 300 K. As it came, that energy is 14 meV, for a Huang–Rhys factor of 8.2, which is only for information. The two states' parabolas cross 0.20 eV up, which is the classical barrier to capture without light. Any error in DD-RSH-CAM's gap passes into these energies. This isn't the light of a transition within Ta's own d or f shells, which wasn't calculated. With so little relaxation the barrier can't be told from noise either. This hybrid's light, as it's calculated here, wasn't checked against measurement.", "Where Ta has a partly filled d or f shell, its levels are less sure, since its starting structures and spins come from semilocal functionals, and a hybrid too can misplace such a shell.", "The charge +1 is stable by only 0.09 eV, which is within this method's error, so it may not be stable at all."]}, "run_times": ["HSE06 single point, with a search for lower states, in our DFT code, 2 runs (50 atoms): 195 to 210 s each on 8 vCPUs (AMD EPYC, Intel Xeon).", "HSE06 relaxation, with a search for lower states, in our DFT code (50 atoms): 16 s on one H200.", "HSE06 band edges of the host in our DFT code, 2 runs (5 atoms): 8 to 13 s each on 16 vCPUs (AMD EPYC, Intel Xeon).", "HSE06 relaxation of the host's own cell in our DFT code (5 atoms): 56 s on 8 vCPUs (Intel Xeon).", "HSE06 relaxation, with a search for lower states, in our DFT code, 9 runs (50 atoms): 746 to 2,822 s each on 8 vCPUs (AMD EPYC, Intel Xeon).", "DD-RSH-CAM single point, with a search for lower states, in our DFT code, 2 runs (50 atoms): 228 to 416 s each on 8 vCPUs (AMD EPYC, Intel Xeon).", "DD-RSH-CAM relaxation, with a search for lower states, in our DFT code, 10 runs (50 atoms): 136 to 3,534 s each on 8 vCPUs (AMD EPYC, Intel Xeon).", "DD-RSH-CAM band edges of the host in our DFT code (5 atoms): 8 s on 16 vCPUs (AMD EPYC).", "DD-RSH-CAM relaxation of the host's own cell in our DFT code (5 atoms): 15 s on 8 vCPUs (AMD EPYC).", "HSE06 single point of a reference in our DFT code, 2 runs (1 to 2 atoms): 13 to 16 s each on 8 vCPUs (AMD EPYC).", "r²SCAN+rVV10 single point, with a search for lower states, in our DFT code, 4 runs (50 atoms): 40 to 548 s each on 8 vCPUs (AMD EPYC, Intel Xeon).", "r²SCAN+rVV10 single point of a reference in our DFT code, 2 runs (1 to 2 atoms): 6 s each on 8 vCPUs (Intel Xeon).", "G₀W₀ of the host in our DFT code (5 atoms): 32 s on 16 vCPUs (Intel Xeon).", "G₀W₀ of a doped supercell in our DFT code (50 atoms): 124 s on 16 vCPUs (AMD EPYC)."]}